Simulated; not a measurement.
{"formula": "C13H3BBr6F2N2S", "space_group": "P-1", "property": "relaxed structure and formation energy", "method": {"name": "r²SCAN+rVV10", "program": "dft", "known_error": "On molecular and organic crystals with hydrogen in our tests, none with a Hubbard U, it put 14 formation energies 0.1 eV per atom below their measured enthalpies, and made volumes 5% too small, on average. Its competing phases and elements may have used any of our builds. Put on one zero, their energies agreed within 0.13 meV per atom in nine of ten, but about one magnetic run in fifty ended in another state."}, "notes": ["The hull is built from a list of measured and predicted phases of these elements, in the same method. Most of those were relaxed by a learned potential and then loosely by DFT, which in a few left the potential's cell as it was.", "The cohesive energy is relative to free atoms, and not to free molecules.", "An organic compound can lie far above the hull and still keep, since its bonds change only over high barriers.", "The groups are judged by their atoms' distances, and leave out bonds to metals.", "A label such as C1 counts that element's sites, in the structure's order.", "Our list of phases has no other structure of this formula, so none was compared."], "caution": "Some of these results are doubtful; see the notes after them.", "structure": {"cell": {"a": 9.103, "b": 10.638, "c": 10.609, "alpha": 114.9, "beta": 99.75, "gamma": 89.88}, "sites": [["C", "2i", 0.0049, 0.2564, 0.239], ["C", "2i", 0.0432, 0.1642, 0.8625], ["C", "2i", 0.0693, 0.3087, 0.908], ["C", "2i", 0.0838, 0.924, 0.2183], ["C", "2i", 0.0897, 0.0635, 0.2418], ["C", "2i", 0.1526, 0.2897, 0.3156], ["C", "2i", 0.2059, 0.1686, 0.3174], ["C", "2i", 0.2112, 0.3455, 0.9891], ["C", "2i", 0.206, 0.8225, 0.382], ["C", "2i", 0.2117, 0.874, 0.2832], ["C", "2i", 0.2696, 0.2234, 0.9922], ["C", "2i", 0.3606, 0.8824, 0.2595], ["C", "2i", 0.4602, 0.8371, 0.3395], ["H", "2i", -0.0085, 0.3754, 0.8835], ["H", "2i", 0.3155, 0.1558, 0.3653], ["H", "2i", 0.3891, 0.9168, 0.1835], ["B", "2i", 0.1905, 0.9578, 0.8787], ["N", "2i", 0.0325, 0.8801, 0.8069], ["N", "2i", 0.1684, 0.1146, 0.9167], ["S", "2i", 0.3787, 0.788, 0.4483], ["Br", "2i", 0.0422, 0.8025, 0.4581], ["Br", "2i", 0.1252, 0.6216, 0.792], ["Br", "2i", 0.2559, 0.464, 0.3979], ["Br", "2i", 0.3141, 0.5204, 0.0724], ["Br", "2i", 0.3358, 0.1791, 0.6628], ["Br", "2i", 0.4577, 0.2075, 0.0788], ["F", "2i", 0.2416, 0.9395, 0.9995], ["F", "2i", 0.2887, 0.9096, 0.7849]], "relaxed_in": "r²SCAN+rVV10", "before_relaxation": {"source": "a measured one from the Crystallography Open Database", "space_group": "P-1", "cell": {"a": 9.105, "b": 10.694, "c": 10.835, "alpha": 113.41, "beta": 99.85, "gamma": 90.77}, "sites": [["C", "2i", 0.0069, 0.2514, 0.2437], ["C", "2i", 0.0426, 0.1627, 0.859], ["C", "2i", 0.0691, 0.3054, 0.9048], ["C", "2i", 0.0834, 0.9253, 0.2211], ["C", "2i", 0.0905, 0.0635, 0.2466], ["C", "2i", 0.1528, 0.2862, 0.3209], ["C", "2i", 0.2058, 0.1663, 0.3222], ["C", "2i", 0.2066, 0.341, 0.9858], ["C", "2i", 0.2096, 0.825, 0.3817], ["C", "2i", 0.2119, 0.8742, 0.285], ["C", "2i", 0.2619, 0.223, 0.989], ["C", "2i", 0.3597, 0.8782, 0.257], ["C", "2i", 0.4572, 0.8341, 0.3319], ["H", "2i", 0.004, 0.3644, 0.8833], ["H", "2i", 0.3008, 0.1561, 0.3655], ["H", "2i", 0.3844, 0.9089, 0.1923], ["B", "2i", 0.1889, 0.9593, 0.8801], ["N", "2i", 0.0325, 0.8807, 0.802], ["N", "2i", 0.1673, 0.1119, 0.9135], ["S", "2i", 0.3794, 0.7858, 0.442], ["Br", "2i", 0.0462, 0.8042, 0.4577], ["Br", "2i", 0.1201, 0.6257, 0.7904], ["Br", "2i", 0.2556, 0.4592, 0.4035], ["Br", "2i", 0.3092, 0.5156, 0.0718], ["Br", "2i", 0.3388, 0.1832, 0.6702], ["Br", "2i", 0.4528, 0.2067, 0.0769], ["F", "2i", 0.2304, 0.9393, 0.9977], ["F", "2i", 0.2908, 0.9148, 0.7957]]}}, "values": {"formation_energy_eV_per_atom": -0.166, "energy_above_hull_meV_per_atom": 268, "cohesive_energy_eV_per_atom": 5.05, "band_gap_eV": 1.4, "gap_is_direct": false, "least_direct_gap_eV": 1.44, "density_g_per_cm3": 2.71, "volume_Å3_per_atom": 16.35, "magnetic_order": "none", "covalent_groups_of_non_metals_per_formula_unit": {"C13H3BBr6F2N2S": 1}, "dimensions_of_bonding": 0, "is_polar": false, "nearest_neighbours_Å": {"C–H": 1.08, "C–N": 1.34, "C–C": 1.36, "B–F": 1.38, "C–S": 1.72, "C–Br": 1.84}, "neighbours": {"C1 and C11": "1 N at 1.34 to 1.35 Å, 1 C at 1.41 Å (N–C–C 110°) and 1 Br at 1.84 to 1.85 Å", "C2 and C5": "1 N at 1.39 Å and 2 C at 1.39 to 1.41 Å", "C3, C7 and C12": "1 H at 1.08 Å and 2 C at 1.36 to 1.43 Å (C–C–C 106 to 112°)", "C4 and C10": "3 C at 1.38 to 1.47 Å", "C6 and C8": "2 C at 1.38 to 1.41 Å (107° apart) and 1 Br at 1.86 Å", "C9 and C13": "1 C at 1.36 to 1.38 Å, 1 S at 1.72 Å and 1 Br at 1.86 to 1.87 Å", "H1, H2 and H3": "1 C at 1.08 Å", "B": "2 F at 1.38 and 1.39 Å (111° apart) and 2 N at 1.56 Å", "N1 and N2": "2 C at 1.34 to 1.39 Å (107° apart) and 1 B at 1.56 Å", "S": "2 C at 1.72 Å (91° apart)", "Br1, Br2, Br3, Br4, Br5 and Br6": "1 C at 1.84 to 1.87 Å", "F1 and F2": "1 B at 1.38 to 1.39 Å"}, "lowest_mixture_of_other_formulas": [{"formula": "C", "share_of_atoms": 0.464}, {"formula": "BNH3F3", "space_group": "Pbca", "share_of_atoms": 0.191, "formation_energy_eV_per_atom": -1.88, "structure_is_from": "the Materials Project"}, {"formula": "SBr4", "space_group": "Ama2", "share_of_atoms": 0.179, "formation_energy_eV_per_atom": -0.045, "structure_is_by_analogy": true}, {"formula": "NH4Br3", "space_group": "Pnma", "share_of_atoms": 0.071, "formation_energy_eV_per_atom": -0.467, "structure_is_by_analogy": true}, {"formula": "Br2", "share_of_atoms": 0.045}, {"formula": "N2", "space_group": "P4_2/mnm", "share_of_atoms": 0.027, "formation_energy_eV_per_atom": -0.047, "structure_is_from": "the Materials Project"}, {"formula": "BN", "space_group": "P6_3/mmc", "share_of_atoms": 0.024, "formation_energy_eV_per_atom": -1.409, "structure_is_from": "the Materials Project"}], "energy_above_that_mixture_meV_per_atom": 268}, "measured": ["Measured at 243 K: a = 9.105 Å, b = 10.694 Å, c = 10.835 Å, α = 113.41°, β = 99.85° and γ = 90.77° (Inorganic Chemistry, 2008; COD 4306532). The relaxed volume is 3.6% smaller. In the measured cell, the relaxed fractional coordinates put every atom but H within 0.11 Å of its measured place, and every H within 0.17 Å. A measured place of H is often rough, above all where it was found with X-rays, which hardly see H and put it too near the atom that it is bonded to. One C atom's nearest C in the measured crystal lies at 1.32 Å, and in the relaxed one those two lie 1.36 Å apart. One C atom's nearest N in the measured crystal lies at 1.32 Å, and in the relaxed one those two lie 1.35 Å apart. Either the calculation or the measurement may be at fault, since published coordinates are often much less sure than the cell."], "notes_on_the_results": {"notes": ["DFT reaches this structure both by itself and after a learned potential has taken the relaxation's first steps. No distortion of lower symmetry was looked for, except any that an order of spins or orbitals brings, so the crystal may be unstable against one.", "The strongest bonds, judged by their lengths, form separate C₁₃H₃BN₂SBr₆F₂ groups, and the shortest contact between those is H–F at 2.28 Å. Between atoms other than H it is C–F at 2.93 Å.", "The formation energy is relative to graphite, H₂ molecules, α-rhombohedral B, N₂ molecules, orthorhombic S₈, solid Br₂ and F₂ molecules.", "No moments survive from a start with parallel spins.", "The band gap is indirect, from the zone-boundary point k = (0.5, 0, −0.5) to the zone-boundary point k = (0.5, 0.5, −0.5). The least direct gap lies at the zone-boundary point k = (0.5, 0, −0.5). Here k is in the reciprocal axes of the conventional cell.", "In our tests on crystals of molecules, so narrow a gap in r²SCAN+rVV10 was typically 25 to 40% narrower than HSE06's, which may itself be too narrow."]}, "run_times": {"relaxation_and_ground_state": ["The learned potential PET-MAD, first guess at the structure, which DFT may not use (56 atoms): 48 s on 4 vCPUs (AMD EPYC).", "r²SCAN+rVV10 single point, 2 runs (56 atoms, 12 k-points, spin-polarised): 14 to 18 s each on 16 vCPUs (AMD EPYC).", "r²SCAN+rVV10 relaxation, 4 runs (56 atoms): from 22 s (8 k-points, 7 steps) to 35 s (12 k-points, 13 steps) on 16 vCPUs, summing to 1.9 min.", "r²SCAN+rVV10 single point with band energies, 3 runs (56 atoms, 12 k-points): from 27 s (bands at 60 k-points) to 46 s (bands at 70 k-points) on 16 vCPUs, summing to 1.9 min.", "Together these used 71 vCPU-minutes."]}}